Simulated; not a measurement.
{"property": "core-level binding energies and their shifts (XPS)", "surface": "bare Ta(110)", "species": "SiMe3(NHSiMe3) (hexamethyldisilazane), adsorbed whole. Its N is bonded to 1 Ta of the surface; 1 of its H is bonded to 1 Ta of the surface; 1 of its C is bonded to 1 Ta of the surface.", "structure_from": "r²SCAN+rVV10 in our DFT code relaxed it, after a search with a learned potential. It's the lowest structure found in which the adsorbate stays whole, and its reactions, which may lead lower, weren't searched for. In that functional it lies at -0.89 eV from the clean slab and the free adsorbate.", "series": ["Core levels after adsorption of trimethylsilyl compounds, Me3SiX, on bare Ta(110), changing the group X", "Core levels after adsorption of SiMe3(NHSiMe3) on the close-packed faces of bare metals, changing the metal"], "slab": "The slab was cut from the bulk crystal, with 4 atomic layers. The lowest 2 are held at the bulk's places. Here its cell has 64 Ta, 2 Si, 6 C, 19 H and N in all, on 1.23 nm², which makes 0.81 of the added species per nm².", "definition": "A binding energy is the energy that takes one electron out of that atom's core shell, with the other electrons relaxed and the nuclei held, as in the main line of an X-ray photoelectron spectrum (XPS). It counts from the Fermi level. For a shift from a gas, the clean face's work function is added. A shift is this line less the other, so that a positive one is a higher binding energy. Its initial-state part is the change in the depth of the shell's Kohn–Sham level without a hole, and its final-state part is the rest, which is negative where the hole is better screened. Satellites, multiplets and vibrations are left out.", "method": "Plane-wave PAW DFT in VASP 6.6.1, in r²SCAN, RPBE and PBEsol, all on that one structure, with a cutoff of 450 eV, real-space projectors, Gaussian smearing of 0.15 eV, a shifted 3×3 mesh, and the Coulomb kernel cut off across the vacuum. The PAW files are Ta_pv, Si_GW, C, H and N_GW. Each energy is the difference of two self-consistent total energies, with and without the hole (ΔSCF). The hole is spherical and has no spin, and the rest of the core is frozen. The runs have no spin. The electron goes to the Fermi level. Our own classical correction, for a charge and its mirror image with the calculated dipole, takes out the repulsion of the hole's periodic images. Charges are Bader's, from critic2, and count the hole's own. They're only a rough guide to a shift, since a hole makes its atom's basin swell, and the border between two atoms of one element moves easily. So a species' gain of Bader electrons overstates what the hole draws from the slab, most of all where its atom is bonded to the surface. A bond here is a distance within about 0.4 Å of the sum of two covalent radii.", "scale": "The calculation gives only differences, so each functional is made to match one measured line of each element, which no shift depends on: Si 2p3/2 at 107.1 eV in SiH4 gas (our estimate from the 107.3 eV that Ozaki et al., 2016 give for Si 2p, which we take for the doublet's centre); N 1s at 405.52 eV in NH3 gas (as given by Jana and Herbert, 2023); C 1s at 290.84 eV in CH4 gas (as given by Wang and Chong, 2025); Ta 4f7/2 at 21.6 eV from the Fermi level in tantalum (as given by the X-Ray Data Booklet).", "known_errors": "Our lab check was on faces of metals, clean and with atoms or small molecules. r²SCAN missed 19 measured shifts of the substrate's own top atoms by 0.07 eV on average, or 20% of their mean size (RPBE by 0.06 eV and PBEsol by 0.06 eV), and by 0.1 at most, and had the right sign in 15 of the 15 of 0.2 eV or more. It missed 34 binding energies by 0.20 eV on average, or 0.05% (RPBE by 0.26 eV and PBEsol by 0.27 eV), and by 0.7 at most. In a change of those from one species or surface to another it missed by 0.29 eV, or 23% of the changes' mean size. That met our own marks. It had no case like this one, with such a species on this sort of substrate, so these values' errors may be larger. On the molecules by which we chose the PAW files, r²SCAN's shifts differed on average from those of all-electron PySCF, whose whole core relaxes, by 0.18 eV for Si (7%; 6 molecules; 0.11 eV in the final-state part alone), 0.04 eV for N (1%; 8 molecules; 0.02 eV in the final-state part alone), 0.05 eV for C (1%; 10 molecules; 0.03 eV in the final-state part alone) and 0.19 eV for Ta (6%; 3 molecules; 0.07 eV in the final-state part alone). In tests on Al, Cu or Ru, a line moved by 0.02 eV on average and 0.07 at most with the holes twice as far apart, at the same coverage (6 holes, in PBEsol); by 0.01 eV on average and 0.02 at most with a finer k-mesh (6 holes, in PBEsol); by 0.04 eV on average and 0.14 at most with a cutoff of 600 eV and exact projectors (6 holes, in r²SCAN). At the top of a tall species the holes' distance moved one by 0.11 eV. No thicker slab of a metal was tested. No shift of a surface species from a free molecule was checked against measurements, and such a one also has the error of the face's vacuum level. The lines are for this coverage, and include the field of the species in the other cells. In three PBEsol tests outside metals, a quarter of the coverage moved a line by 0.14 to 0.37 eV, or 14 to 27% of the species' change to the vacuum level. A line also depends on its structure: bonds 0.02 Å shorter moved one molecule's Hf 4f by 0.22 eV.", "substrate": {"about": "Its own lines are of a hole in a supercell of 64 atoms of the bulk crystal, at the slab's calculated lattice. The scales' crystals have lattices of their own, so even a pure metal's line can differ a little from the one that sets its scale.", "binding_energy_eV": {"Ta 4f7/2": {"r²SCAN": 21.57, "RPBE": 21.57, "PBEsol": 21.57}}, "clean_face's_work_function_eV": {"r²SCAN": 4.89, "RPBE": 4.66, "PBEsol": 4.88}, "work_function_with_the_species_in_r²SCAN_eV": 3.33}, "lines": [{"line": "Si 2p3/2", "atom": "Si1", "which_is": "Si in SiMe3(NHSiMe3), bonded to N and 3 C", "atoms_like_it_with_itself": 2, "bond_lengths_ang": {"N": [1.82], "C": [1.86, 1.86, 1.88]}, "height_over_the_clean_face's_outermost_heavy_atom_ang": 3.7, "binding_energy_eV": {"r²SCAN": 101.42, "RPBE": 101.37, "PBEsol": 101.32}, "shifts": [{"from": "free SiMe3(NHSiMe3)'s Si bonded to N and 3 C", "eV": {"r²SCAN": 0.41, "RPBE": 0.23, "PBEsol": 0.32}, "initial-state_part_in_r²SCAN_eV": 2.26, "final-state_part_in_r²SCAN_eV": -1.85}], "in_r²SCAN": {"bader_charge_without_and_with_the_hole_e": [2.83, 2.02], "species'_gain_of_bader_electrons_with_the_hole": 0.44, "range_of_the_like_atoms'_initial-state_shifts_from_this_one_eV": [0.0, 0.05], "correction_for_the_hole's_images_already_included_eV": -0.06}}, {"line": "N 1s", "atom": "N2", "which_is": "N in SiMe3(NHSiMe3), bonded to H and 2 Si, and to Ta of the surface", "atoms_like_it_with_itself": 1, "bond_lengths_ang": {"H": [1.03], "Si": [1.81, 1.82], "surface Ta": [2.39]}, "height_over_the_clean_face's_outermost_heavy_atom_ang": 2.8, "binding_energy_eV": {"r²SCAN": 398.88, "RPBE": 398.86, "PBEsol": 398.92}, "shifts": [{"from": "free SiMe3(NHSiMe3)'s N bonded to H and 2 Si", "eV": {"r²SCAN": 0.66, "RPBE": 0.49, "PBEsol": 0.61}, "initial-state_part_in_r²SCAN_eV": 3.08, "final-state_part_in_r²SCAN_eV": -2.42}], "in_r²SCAN": {"bader_charge_without_and_with_the_hole_e": [-1.97, -1.65], "species'_gain_of_bader_electrons_with_the_hole": 0.48, "correction_for_the_hole's_images_already_included_eV": -0.03}}, {"line": "C 1s", "atom": "C3", "which_is": "C in SiMe3(NHSiMe3), bonded to 3 H and Si, and to Ta of the surface", "atoms_like_it_with_itself": 1, "bond_lengths_ang": {"H": [1.09, 1.11, 1.11], "Si": [1.86], "surface Ta": [2.78]}, "height_over_the_clean_face's_outermost_heavy_atom_ang": 2.8, "binding_energy_eV": {"r²SCAN": 284.03, "RPBE": 284.07, "PBEsol": 284.08}, "shifts": [{"from": "free SiMe3(NHSiMe3)'s C bonded to 3 H and Si", "eV": {"r²SCAN": -0.66, "RPBE": -0.82, "PBEsol": -0.68}, "initial-state_part_in_r²SCAN_eV": 2.18, "final-state_part_in_r²SCAN_eV": -2.84}], "in_r²SCAN": {"bader_charge_without_and_with_the_hole_e": [-0.81, -1.52], "species'_gain_of_bader_electrons_with_the_hole": 0.49, "correction_for_the_hole's_images_already_included_eV": -0.02}}, {"line": "C 1s", "atom": "C4", "which_is": "C in SiMe3(NHSiMe3), bonded to 3 H and Si", "atoms_like_it_with_itself": 5, "bond_lengths_ang": {"H": [1.09, 1.09, 1.1], "Si": [1.87]}, "height_over_the_clean_face's_outermost_heavy_atom_ang": 5.0, "doubt": "With a hole in every cell the work function is under 2 eV, so the species probably draws too many electrons. In one such test, putting the holes twice as far apart cut those by 30%, and the line by 0.11 eV. The hole draws much of an electron from the slab, although it lies over 4 Å above the surface. That state may be weak in a spectrum, whose main line would then lie higher.", "binding_energy_eV": {"r²SCAN": 285.16, "RPBE": 285.16, "PBEsol": 285.13}, "shifts": [{"from": "free SiMe3(NHSiMe3)'s C bonded to 3 H and Si", "eV": {"r²SCAN": 0.47, "RPBE": 0.27, "PBEsol": 0.37}, "initial-state_part_in_r²SCAN_eV": 1.87, "final-state_part_in_r²SCAN_eV": -1.4}], "in_r²SCAN": {"bader_charge_without_and_with_the_hole_e": [-0.7, -1.4], "species'_gain_of_bader_electrons_with_the_hole": 0.48, "range_of_the_like_atoms'_initial-state_shifts_from_this_one_eV": [-0.16, 0.01], "correction_for_the_hole's_images_already_included_eV": -0.14}}, {"line": "Ta 4f7/2", "atom": "Ta5", "which_is": "surface Ta bonded to H and 10 Ta, and to C of the species", "atoms_like_it_with_itself": 1, "bond_lengths_ang": {"H": [2.27], "Ta": "2.81 to 3.31", "species C": [2.78]}, "height_over_the_clean_face's_outermost_heavy_atom_ang": 0.1, "binding_energy_eV": {"r²SCAN": 22.04, "RPBE": 22.02, "PBEsol": 22.03}, "shifts": [{"from": "the substrate's own line", "eV": {"r²SCAN": 0.47, "RPBE": 0.45, "PBEsol": 0.46}, "initial-state_part_in_r²SCAN_eV": 0.62, "final-state_part_in_r²SCAN_eV": -0.15}], "in_r²SCAN": {"bader_charge_without_and_with_the_hole_e": [0.03, -0.67], "correction_for_the_hole's_images_already_included_eV": 0.0}}, {"line": "Ta 4f7/2", "atom": "Ta6", "which_is": "surface Ta bonded to 10 Ta, and to N of the species", "atoms_like_it_with_itself": 1, "bond_lengths_ang": {"Ta": "2.86 to 3.52", "species N": [2.39]}, "height_over_the_clean_face's_outermost_heavy_atom_ang": 0.4, "binding_energy_eV": {"r²SCAN": 22.41, "RPBE": 22.37, "PBEsol": 22.38}, "shifts": [{"from": "the substrate's own line", "eV": {"r²SCAN": 0.85, "RPBE": 0.8, "PBEsol": 0.82}, "initial-state_part_in_r²SCAN_eV": 0.96, "final-state_part_in_r²SCAN_eV": -0.11}], "in_r²SCAN": {"bader_charge_without_and_with_the_hole_e": [0.19, -0.49], "correction_for_the_hole's_images_already_included_eV": 0.0}}], "agreement_of_the_functionals": {"shifts_whose_sign_they_agree_on": 6, "shifts_whose_sign_they_disagree_on": 0, "their_mean_span": "0.13 eV, or 22% of the shifts' mean size"}, "clean_face's_top_atoms'_binding_energies_in_r²SCAN_eV": ["Ta bonded to 10 Ta, 0.0 Å deep: 21.91", "Ta bonded to 14 Ta, 2.2 Å deep: 21.58"], "structure": {"about": "In Å, with z along the outward normal. The atoms with lines are numbered, and the rest of the species and the slab's nearest atoms follow.", "cell_ang": [[11.41, 0.0, 0.0], [-3.803, 10.757, 0.0], [0.0, 0.0, 23.0]], "atoms": ["Si1 0.00 0.00 0.00", "N2 -1.36 0.84 -0.87", "C3 -4.41 1.24 -0.89", "C4 -2.78 2.20 1.37", "Ta5 -4.29 0.71 -3.61", "Ta6 -1.42 0.71 -3.26", "C -0.13 -1.84 -0.25", "H -0.90 -2.12 -0.98", "H 0.82 -2.25 -0.61", "H -0.38 -2.36 0.68", "C 1.64 0.72 -0.51", "H 2.08 0.28 -1.42", "H 2.37 0.49 0.27", "H 1.62 1.81 -0.62", "C -0.03 0.35 1.85", "H -0.94 0.07 2.38", "H 0.19 1.40 2.06", "H 0.79 -0.24 2.27", "C -3.18 -0.88 0.77", "Si -2.89 0.83 0.10", "H -3.26 -1.59 -0.06", "H -4.15 -0.88 1.28", "H -2.44 -1.26 1.47", "H -1.95 2.13 2.07", "H -2.70 3.16 0.85", "H -3.71 2.23 1.94", "H -5.23 1.55 -0.24", "H -4.79 0.35 -1.43", "H -4.22 2.10 -1.56", "H -1.07 1.83 -0.96", "Ta 1.42 0.75 -3.68", "Ta -0.48 -1.96 -3.67", "Ta -5.28 3.48 -3.68", "Ta -3.33 -1.93 -3.69", "Ta -5.22 -0.61 -5.92", "Ta -3.33 2.06 -5.90", "Ta -7.15 0.73 -3.70", "Ta -2.34 3.38 -3.72", "Ta -2.38 -0.60 -5.87", "Ta -0.48 2.07 -5.86", "Ta -8.98 -2.00 -3.69", "Ta -6.17 -1.95 -3.67", "Ta -6.18 2.08 -5.90", "Ta 0.48 3.43 -3.68", "Ta 0.47 -0.61 -5.89"]}, "run_times": ["the ground state of a slab in VASP, in PBEsol and then RPBE and then r²SCAN (92 atoms): 1,847 s on 16 vCPUs (Intel Xeon).", "a core hole of a slab in VASP, in PBEsol and then RPBE and then r²SCAN, 6 runs (92 atoms): 2,436 to 5,613 s each on 16 vCPUs (AMD EPYC, Intel Xeon)."]}